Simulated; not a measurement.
{"formula": "SrAu2F8", "space_group": "I422", "property": "spin–orbit splittings at the band edges", "method": {"name": "r²SCAN with spin–orbit coupling", "program": "dft", "known_error": "In our tests on 11 semiconductors with no atom heavier than tellurium, r²SCAN's split-off energies were typically 5% under the measured ones (in Carrier and Wei, arXiv:cond-mat/0403409), while its gaps are usually too narrow, and its spin splittings have had only one test against measurement (Sakano et al., arXiv:1205.3005)."}, "notes": ["The bands, and so the gap, were made self-consistent with spin–orbit coupling, with no atom moved.", "Coordinates of k are in the reciprocal axes of the conventional cell.", "The remaining notes are on the crystal's structure and ground state.", "In our tests on compounds of Rh, Ir, Pd, Pt or Au with oxygen or a halogen, the gap in r²SCAN was typically 30 to 50% narrower than HSE06's, which may itself be too wide."], "caution": "The crystal's structure or ground state is in some doubt; see the notes after the results.", "values": {"r²SCAN_gap_without_the_coupling_eV": 2.74, "r²SCAN_gap_with_the_coupling_eV": 2.65, "valence_top_at": "near k = (0.02, 0, 0.98)", "conduction_bottom_at": "zone-boundary point k = (0.5, 0.5, 0)", "valence_spin_splitting_meV": 2, "valence_spin_splitting_coefficient_α_eV_Å": "under 0.05", "conduction_spin_splitting_meV": 0, "conduction_spin_splitting_coefficient_α_eV_Å": "under 0.05"}, "structure": {"cell": {"a": 5.729, "c": 11.086}, "sites": [["Sr", "2a", 0, 0, 0], ["Au", "4d", 0, 0.5, 0.25], ["F", "16k", 0.164, 0.3244, 0.8726]], "relaxed_in": "r²SCAN", "starting_structure": "a calculated one, made by putting other elements into a structure from the Materials Project or the Crystallography Open Database and relaxing it with the learned potential PET-OMat"}, "ground_state": {"method": "r²SCAN", "program": "dft", "energy_above_hull_meV_per_atom": 7, "magnetic_order": "none"}, "notes_on_the_results": {"notes": ["Without the coupling, neither edge is a threefold level that lies clear of the other bands, so no split-off energy is given.", "Spins at the valence edge: the band's two branches lie 2.0 meV apart. The edge lies 0.026 Å⁻¹ from the zone-boundary point k = (0, 0, 1), where time reversal makes them meet, and under 1 meV higher than the band there. Near that point they have no splitting that is linear in k, or one with a coefficient under 0.05 eV Å. The fit gives about 0.042, which is too small to be resolved here.", "Spins at the conduction edge: the band's two branches lie within 1 meV of each other. Near the zone-boundary point k = (0.5, 0.5, 0) they have no splitting that is linear in k, or one with a coefficient under 0.05 eV Å. The fit gives about 0.025, which is too small to be resolved here.", "The remaining notes are on the crystal's structure and ground state.", "The crystal lies 7 meV per atom above another structure of this formula, one built by analogy with a form of BaAu₂F₈, in space group I-4."]}, "run_times": {"this_property": ["r²SCAN+SOC single point with band energies (11 atoms, 75 k-points, with a search for the band edges over many further k-points): 48 s on 16 vCPUs (Intel Xeon)."]}}